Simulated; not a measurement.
{"formula": "Fe3RhSb8", "space_group": "P2/m", "property": "Bader charges", "method": {"name": "r²SCAN, with Bader's analysis of the density", "program": "our DFT code", "known_error": "In our tests on over 100 crystals, our DFT code's and VASP's mean charges of an element differed by 0.01 e in the median, and by about 0.3 e at most, in perchlorates, where our DFT code's match a calculation with all the electrons."}, "notes": ["Sites are numbered by element in the order of the structure's list, and are given only where an element's atoms differ by 0.05 e or more.", "A range is over the atoms of one site, which the magnetic order or its distortion makes unlike.", "A Bader charge is not an oxidation state: in a salt it's usually smaller, and in an alloy it also counts how the atoms share the space.", "Our own script averages the atoms' charges, and gives any maximum of the density on a bond between two like atoms of a non-metal or metalloid to those atoms.", "Electrons between the atoms, as in an electride, count as an atom's unless the density has a maximum there.", "The values leave out spin–orbit coupling.", "The remaining notes are on the crystal's structure and ground state.", "r²SCAN puts the magnetic metals Cr, Fe and Co too low in energy beside many of their compounds, so one that has been made can seem unstable, most of all where that element is among its competing phases.", "r²SCAN can give a metal moments that are too large, or that the real one lacks, and can choose the wrong order."], "caution": "The crystal's structure or ground state is in some doubt; see the notes after the results.", "structure": {"cell": {"a": 5.69, "b": 3.439, "c": 13.112, "beta": 89.93}, "sites": [["Fe", "1a", 0, 0, 0], ["Fe", "2n", 0.5008, 0.5, 0.7514], ["Rh", "1c", 0, 0, 0.5], ["Sb", "2m", 0.1991, 0, 0.6825], ["Sb", "2m", 0.1978, 0, 0.1781], ["Sb", "2n", 0.3032, 0.5, 0.9297], ["Sb", "2n", 0.3107, 0.5, 0.4276]], "relaxed_in": "r²SCAN", "starting_structure": "a calculated one, made by putting other elements into a structure from the Materials Project or the Crystallography Open Database and relaxing it with the learned potential PET-OMat"}, "values": {"mean_charges_e": {"Fe": 0.09, "Rh": -0.56, "Sb": 0.04}, "charges_of_unlike_sites_e": {"Fe1": {"from": 0.03, "to": 0.17}, "Fe2": {"from": 0.03, "to": 0.14}, "Sb1": 0.06, "Sb2": -0.05, "Sb3": -0.05, "Sb4": 0.18}, "mean_basin_volumes_Å3": {"Fe": 13.4, "Rh": 18.7, "Sb": 24.7}}, "ground_state": {"method": "r²SCAN", "program": "our DFT code", "energy_above_hull_meV_per_atom": 85, "magnetic_order": "ferrimagnetic", "kind_of_order_is_decided_in_this_method": false}, "notes_on_the_results": {"notes": ["The remaining notes are on the crystal's structure and ground state.", "The magnetic order is undecided, since the lowest states are too close to rank with confidence.", "In its magnetic order, a distortion shifts atoms by up to 0.05 Å, which is averaged out in the structure that is given."]}, "run_times": {"this_property": ["Our DFT code, r²SCAN single point with Bader charges (24 atoms, 168 k-points, spin-polarised): 4.1 min on 16 vCPUs (AMD EPYC)."]}}